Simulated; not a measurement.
{"formula": "Sc8ZnGa2", "space_group": "C2/m", "property": "electric field gradients and quadrupole couplings", "method": {"name": "r²SCAN", "program": "dft", "known_error": "In our tests on 74 crystals, none a known magnet or with a U, 83 quadrupole couplings lay typically 10% from the measured ones, but small ones can be far off, and in four salts with nearly degenerate d orbitals Fe's Mössbauer splittings were mostly 1.6 to 3 times too large."}, "notes": ["The gradients are for atoms at rest. Vzz is the tensor's principal value of largest size. A coupling is the size of eQVzz/h, for the isotope's tabulated quadrupole moment Q (Stone, IAEA, INDC(NDS)-0833, 2021). A site's number counts its element's sites in the structure's order.", "The gradients are those of the magnetic state, whose order, uneven filling of the orbitals or slight distortion can give a site a gradient or an asymmetry that the structure's symmetry forbids. Where it makes a site's atoms differ, the largest is given. An NQR line leaves out the hyperfine field of that order, which would split it."], "caution": "Some of these results are doubtful; see the notes after them.", "structure": {"cell": {"a": 16.966, "b": 4.647, "c": 6.259, "beta": 105.46}, "sites": [["Sc", "4i", 0.0923, 0, 0.4639], ["Sc", "4i", 0.1591, 0, 0.9705], ["Sc", "4i", 0.2944, 0, 0.6926], ["Sc", "4i", 0.4766, 0, 0.2257], ["Zn", "2a", 0, 0, 0], ["Ga", "4i", 0.316, 0, 0.267]], "relaxed_in": "r²SCAN", "starting_structure": "a calculated one from the Alexandria database"}, "values": {"sites": {"Sc1": {"Vzz_1e21_V_per_m2": 1.46, "asymmetry": 0.76, "isotope": "45Sc", "quadrupole_coupling_size_MHz": 7.78, "highest_NQR_line_MHz": 1.56}, "Sc2": {"Vzz_1e21_V_per_m2": -1.77, "asymmetry": 0.04, "isotope": "45Sc", "quadrupole_coupling_size_MHz": 9.4, "highest_NQR_line_MHz": 2.01}, "Sc3": {"Vzz_1e21_V_per_m2": -1.62, "asymmetry": 0.58, "isotope": "45Sc", "quadrupole_coupling_size_MHz": 8.62, "highest_NQR_line_MHz": 1.78}, "Sc4": {"Vzz_1e21_V_per_m2": 1.48, "asymmetry": 0.21, "isotope": "45Sc", "quadrupole_coupling_size_MHz": 7.87, "highest_NQR_line_MHz": 1.68}, "Zn": {"Vzz_1e21_V_per_m2": 1.23, "asymmetry": 0.9, "isotope": "67Zn", "quadrupole_coupling_size_MHz": 3.62, "highest_NQR_line_MHz": 0.973}, "Ga": {"Vzz_1e21_V_per_m2": 3.2, "asymmetry": 0.89, "Vzz_axis": "at 45° to its shortest bond (to Sc)", "isotope": "69Ga", "quadrupole_coupling_size_MHz": 13.3, "highest_NQR_line_MHz": 7.44}}}, "ground_state": {"method": "r²SCAN", "program": "dft", "energy_above_hull_meV_per_atom": 68, "magnetic_order": "antiferromagnetic"}, "notes_on_the_results": {"notes": ["By Löwdin's projections, Ga's p orbital along the axis of Vzz holds 1.00 electrons, and the two across it 1.05 each on average. These counts move charge from anions to cations, so they compare only between sites with like neighbours, and to about 0.03 electron. In our tests an imbalance of under 0.2 electron followed the gradient poorly.", "At Sc1, Sc2, Sc3, Sc4 and Zn, a coarser mesh of k-points may change the gradient by up to a quarter, or by 0.04 × 10²¹ V/m² where it is small.", "Where the asymmetry is near 1, Vzz's sign and axis say little.", "The remaining notes are on the crystal's structure and ground state.", "DFT often gives a metal weak moments that the real one lacks, so this one's may not be real."]}, "run_times": {"this_property": ["r²SCAN single point with electric field gradients, 2 runs (22 atoms, spin-polarised): 74 s (192 k-points) and 2.2 min (400 k-points) on 16 vCPUs (AMD EPYC).", "r²SCAN single point (22 atoms, 192 k-points, spin-polarised): 2.0 min on 16 vCPUs (AMD EPYC).", "Together these used 87 vCPU-minutes."]}}